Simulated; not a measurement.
{"formula": "In2Se3", "space_group": "Imm2", "property": "second-order optical susceptibility", "method": {"name": "r²SCAN perturbation theory to third order, for the electrons at low frequency with the ions held, on the structure from r²SCAN+rVV10", "program": "The DFT code, with our own scripts for the figures over directions", "known_error": "The error of these figures isn't known, since our tests against measurement counted no such run."}, "notes": ["The response has local fields but no excitons, and keeps r²SCAN's own gap, which is about 0.7 eV on its k-mesh, though a mesh can miss the band edges."], "caution": "The crystal's structure or ground state is in some doubt; see the notes after the results.", "values": {"powder_d_pm_per_V": null, "largest_d_with_pump_and_harmonic_polarised_alike_pm_per_V": null}, "structure": {"cell": {"a": 4.084, "b": 12.31, "c": 5.777}, "sites": [["In", "4d", 0, 0.1584, 0], ["Se", "2a", 0, 0, 0.2767], ["Se", "4d", 0, 0.3473, 0.2102]], "relaxed_in": "r²SCAN+rVV10", "starting_structure": "a guess, made by putting other elements into another crystal's structure, and relaxing or resizing it with learned potentials"}, "ground_state": {"method": "r²SCAN+rVV10", "program": "dft", "energy_above_hull_meV_per_atom": 14, "magnetic_order": "none"}, "notes_on_the_results": {"notes": ["This run failed a check, so its figures are only in these notes, as calculated, and aren't given as values. In r²SCAN+rVV10 the least direct gap is only 0.70 eV, just under our limit of 0.7 eV, below which a response of third order depends strongly on the gap, and may not be converged.", "d = χ⁽²⁾/2 in pm/V, with x, y and z along a, b and c: d₃₁ = −89.5, d₃₃ = −41.5, d₃₂ = +36.0, and symmetry gives the rest.", "Kurtz and Perry's root mean square over orientations, as for a powder, is 63.9 pm/V. With the pump and its harmonic polarised alike, d reaches 112 pm/V, at θ = 51° from z and φ = 0° from x.", "The electrons' refractive index at low frequency is 2.667 for light polarised along a, 2.658 along b and 2.634 along c. Miller's ratio, the powder's d over the cube of the mean susceptibility of 6.04, is 0.290 pm/V. The run bounds its own numerical error at 0.10 pm/V in an entry of d.", "The remaining notes are on the crystal's structure and ground state.", "The crystal lies 14 meV per atom above another structure of this formula, one built by analogy with a form of In₂S₃, in space group I4_1/amd.", "Another structure of this formula, a measured one (COD 2106380) in space group P6_1, lies 10 meV per atom below the crystal.", "At its size, the gap in r²SCAN+rVV10 is typically 20 to 40% too narrow, by our tests, and can be under half the real one."]}, "run_times": {"this_property": ["r²SCAN DFPT Raman tensors and χ⁽²⁾ with their ground state (5 atoms, 72 k-points, 576-point k-mesh for the density and further k-points of its own for the field's response): 3.2 min on 16 vCPUs (AMD EPYC)."]}}